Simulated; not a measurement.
{"formula": "Cu2SiSe2S", "space_group": "Cmc2_1", "property": "band gap", "method": {"name": "HSE06, without phonons or spin–orbit coupling, but for the values that name the coupling", "program": "dft", "known_error": "In our tests on 80 compounds of Cu or Ag, HSE06 missed the measured gap by 0.35 eV on average, and was usually too narrow."}, "notes": ["HSE06's band edges were sought on its k-mesh, at points where the ground state's bands lie at or near their edges, and where its own levels pointed to a narrower gap. So a place that symmetry doesn't fix is usually taken from those bands, and is only rough.", "Coordinates of k are in the reciprocal axes of the conventional cell."], "caution": "The crystal's structure or ground state is in some doubt; see the notes after the results.", "values": {"band_gap_eV": 1.89, "gap_type": "indirect", "valence_top_at": "near k = (1, 0.27, 0)", "conduction_bottom_at": "Γ", "least_direct_gap_eV": 2.1, "least_direct_gap_at": "Γ", "band_gap_with_spin_orbit_eV": 1.88}, "structure": {"cell": {"a": 11.426, "b": 6.575, "c": 6.224}, "sites": [["Cu", "8b", 0.1507, 0.1731, 0], ["Si", "4a", 0, 0.3394, 0.4856], ["Se", "8b", 0.1636, 0.1768, 0.3826], ["S", "4a", 0, 0.3485, 0.8522]], "relaxed_in": "r²SCAN", "starting_structure": "a calculated one, made by putting other elements into a structure from the Materials Project or the Crystallography Open Database and relaxing it with the learned potential PET-OMat"}, "ground_state": {"method": "r²SCAN", "program": "dft", "energy_above_hull_meV_per_atom": 32, "band_gap_eV": 1.11, "magnetic_order": "none"}, "notes_on_the_results": {"notes": ["The gap with spin–orbit coupling is HSE06's, less the 0.01 eV that the coupling takes from the gap in r²SCAN on this structure.", "The remaining notes are on the crystal's structure and ground state.", "Another structure of this formula, one from our own calculations in space group Cc, lies 22 meV per atom below the crystal."]}, "run_times": {"this_property": ["HSE06 single point with band energies (12 atoms, 64 k-points, bands at 3 k-points): 2.5 min on 16 vCPUs (Intel Xeon).", "r²SCAN+SOC single point with band energies (12 atoms, 48 k-points, with a search for the band edges): 4.4 min on 16 vCPUs (Intel Xeon).", "Together these used 1.8 vCPU-hours.", "Of these, the runs added for a study of the band edges with spin–orbit coupling used 71 vCPU-minutes."]}}